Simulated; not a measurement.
{"material": "AgTa₀.₇₅Sb₀.₂₅O₃/Ca₀.₅Pb₀.₅TiO₃ on SrTiO₃(001)", "family": "junctions of perovskite oxides", "design": {"substrate": "SrTiO3", "face": "001", "first": "AgTa0.75Sb0.25O3", "second": "Ca0.5Pb0.5TiO3"}, "junction": "AgTa₀.₇₅Sb₀.₂₅O₃/Ca₀.₅Pb₀.₅TiO₃ on SrTiO₃(001)", "structure": "perovskite", "substrate": "SrTiO₃", "face": "(001)", "method": {"program": "dft", "version": "0.2.0 for most permittivities and relaxations of superlattices", "settings": "PAW at 520 eV. Each layer is relaxed in r²SCAN as a strained bulk crystal. Its band edges are those of a dielectric-dependent hybrid, which is PBE0 with its share of exact exchange set once to the inverse of the layer's electronic permittivity in r²SCAN. r²SCAN adds the shifts from a finer k-mesh and from spin–orbit coupling. The potentials at the atoms of an r²SCAN superlattice line up the two layers, whose middles are held while the interfaces relax, and the barriers are the mean of its two interfaces'."}, "check_against_measurements": {"summary": "The barrier for holes was compared with five measured junctions (Schafranek et al., 2011; Treske et al., 2015; Baniecki et al., 2017; Kim et al., 2019; Hoffmann et al., 2026), which are too few for a verdict. Two of the five are photoemission values that their authors think 0.3 and 0.4 eV too small, and two more junctions were left out since laboratories disagree. Its mean error was 0.58 eV in a value, more than the measured values' mean size of 0.34 eV, and 0.43 eV in a change between two junctions, which beats predicting no change (0.73 eV) only through one of the five. Two barriers calculated as 1.1 eV were measured as 0.16 and 0.30 eV, and one calculated as −0.54 eV as 0.15 eV. HSE06, which hadn't been chosen beforehand, did better on the same five, with 0.37 eV in a value and 0.16 eV in a change. The barrier for electrons did worse than predicting no change, with a mean error of 1.2 eV on six junctions, whose values were derived from valence offsets and gaps, or from tunnelling fits that their authors call underestimates (Kim et al., 2017 and 2019; Cho et al., 2021). Alloys and the gaps are unchecked.", "properties": {"barrier for holes": {"bar": "missed, with too few cases, an error in a change of 0.43 eV, against a bar of 0.35 and 0.73 for predicting no change, and an error in a value of 0.58 eV, against a bar of 0.17", "least_change_taken_as_resolved": "0.75 eV"}}, "failed": {"barrier for electrons": "an error in a change of 0.83 eV, against a bar of 0.13 and 0.27 for predicting no change"}}, "warnings": "An alloy is one small ordered cell, the interfaces are undoped, and the atoms don't vibrate. Whether a layer could be grown, or would relax its strain, separate or take another structure, is untested. Each bulk layer keeps a centre of inversion, so a ferroelectric is calculated unpolarised. The superlattice's free planes can polarise. In five junctions with a titanate, barring their moves in the plane changed the r²SCAN line-up by up to 0.05 eV. Relaxed in the DFT code's r²SCAN, eleven alloys' lattice constants lay from 0.1% below to 0.8% above the interpolated ones, so an alloy's strains can be out by that much. Two B cations in equal amounts are in rock-salt order, whose gap may be far from a random alloy's. The layers share an AO plane at one interface and a BO₂ plane at the other, and the barriers are the mean of the two. Those planes leave no charge even where the cations' valences differ, so any electron gas is left out.", "definitions": "The barrier for electrons is the second layer's conduction edge less the first's, and that for holes is the first's valence edge less the second's. Of the four methods, the last is the result, and the only one that the check against measurements speaks of. The substrate only sets the lattice in the plane. Strain is positive under tension, against a lattice that in an alloy is interpolated linearly between calculated ones.", "barriers_from_the_first_layer_into_the_second_eV": {"r²SCAN": {"electrons": -0.241, "holes": -0.63}, "HSE06": {"electrons": -0.078, "holes": -1.111}, "dielectric-dependent hybrid": {"electrons": -0.235, "holes": -1.093}, "that hybrid with spin–orbit coupling": {"electrons": -0.211, "holes": -1.017}}, "calculated_alignment": "straddling (type I)", "layers": [{"material": "AgTa₀.₇₅Sb₀.₂₅O₃", "is_an_ordered_model_of_an_alloy": true, "strains_along_the_cell_vectors_in_the_plane_percent": [-0.4, -0.4], "principal_strains_in_the_plane_percent": [-0.4, -0.4], "strain_along_the_growth_percent": 0.17, "mean_bonds_A": {"Ta–O": 1.986, "Sb–O": 1.983}, "mean_B_O_B_angles_degrees": {"in the plane": 159.8, "across the plane": 161.9}, "electronic_permittivity_r2scan": 5.52, "share_of_exact_exchange": 0.181, "orbitals_of_the_edges_r2scan": {"valence": {"O 2p": 0.421, "Ag 4d": 0.574}, "conduction": {"O 2s": 0.006, "Ta 5d": 0.95, "Ag 5s": 0.018, "Ag 4d": 0.02}}, "gap_eV": {"r²SCAN": 2.383, "HSE06": 3.495, "dielectric-dependent hybrid": 3.615, "that hybrid with spin–orbit coupling": 3.486}, "structure_before_relaxing_A": {"symbols": ["O", "O", "O", "O", "O", "O", "O", "O", "O", "O", "O", "O", "Ta", "Ta", "Ta", "Sb", "Ag", "Ag", "Ag", "Ag"], "cell": [[5.524, 0.0, 0.0], [0.0, 5.524, 0.0], [0.0, 0.0, 7.861727]], "positions": [[1.2429, 1.5191, -0.196549], [4.0049, 1.2429, 0.196549], [1.5191, 4.2811, -0.196549], [4.2811, 4.0049, 0.196549], [0.276192, 0.0, 1.965432], [2.485808, 2.762, 1.965432], [1.5191, 1.2429, 4.127412], [4.2811, 1.5191, 3.734314], [1.2429, 4.0049, 4.127412], [4.0049, 4.2811, 3.734314], [-0.276192, 0.0, 5.896295], [3.038192, 2.762, 5.896295], [0.0, 0.0, 0.0], [2.762, 2.762, 0.0], [0.0, 0.0, 3.930863], [2.762, 2.762, 3.930863], [2.762, 0.0, 1.965432], [0.0, 2.762, 1.965432], [2.762, 0.0, 5.896295], [0.0, 2.762, 5.896295]]}, "structure_after_relaxing_A": {"symbols": ["O", "O", "O", "O", "O", "O", "O", "O", "O", "O", "O", "O", "Ta", "Ta", "Ta", "Sb", "Ag", "Ag", "Ag", "Ag"], "cell": [[5.524, 0.0, 0.0], [0.0, 5.524, 0.0], [-0.001902, 0.115636, 7.856238]], "positions": [[1.195114, 1.680966, 7.643671], [3.957575, 1.197469, 0.212301], [1.564522, 4.442167, 7.643937], [4.326984, 3.95867, 0.212567], [0.298482, 0.031867, 1.965811], [2.433957, 2.792411, 1.96902], [1.576774, 1.249742, 4.162183], [4.331164, 1.632504, 3.695334], [1.190934, 4.007132, 4.160904], [3.945324, 4.389893, 3.694055], [5.223616, 0.083768, 5.890427], [3.088141, 2.847225, 5.887218], [-0.0, 0.0, 0.0], [2.762, 2.762, -0.0], [-0.000951, 0.057818, 3.928119], [2.761049, 2.819818, 3.928119], [2.745723, 0.030562, 1.953763], [0.001284, 2.800006, 1.960664], [2.776375, 0.085074, 5.902475], [-0.003186, 2.83963, 5.895574]]}}, {"material": "Ca₀.₅Pb₀.₅TiO₃", "is_an_ordered_model_of_an_alloy": true, "strains_along_the_cell_vectors_in_the_plane_percent": [0.75, 0.75], "principal_strains_in_the_plane_percent": [0.75, 0.75], "strain_along_the_growth_percent": -0.48, "mean_bonds_A": {"Ti–O": 1.968}, "mean_B_O_B_angles_degrees": {"in the plane": 164.0, "across the plane": 160.9}, "electronic_permittivity_r2scan": 6.59, "share_of_exact_exchange": 0.152, "orbitals_of_the_edges_r2scan": {"valence": {"O 2p": 0.715, "Pb 6s": 0.28}, "conduction": {"O 2p": 0.007, "Ti 3d": 0.991}}, "gap_eV": {"r²SCAN": 1.511, "HSE06": 2.306, "dielectric-dependent hybrid": 2.287, "that hybrid with spin–orbit coupling": 2.259}, "structure_before_relaxing_A": {"symbols": ["O", "O", "O", "O", "O", "O", "O", "O", "O", "O", "O", "O", "Ti", "Ti", "Ti", "Ti", "Ca", "Pb", "Ca", "Pb"], "cell": [[5.524, 0.0, 0.0], [0.0, 5.524, 0.0], [0.0, 0.0, 7.719418]], "positions": [[1.2429, 1.5191, -0.192989], [4.0049, 1.2429, 0.192989], [1.5191, 4.2811, -0.192989], [4.2811, 4.0049, 0.192989], [0.276195, 0.0, 1.929854], [2.485805, 2.762, 1.929854], [1.2429, 1.5191, 4.052698], [4.0049, 1.2429, 3.66672], [1.5191, 4.2811, 4.052698], [4.2811, 4.0049, 3.66672], [-0.276195, 0.0, 5.789563], [3.038195, 2.762, 5.789563], [0.0, 0.0, 0.0], [2.762, 2.762, 0.0], [0.0, 0.0, 3.859709], [2.762, 2.762, 3.859709], [2.762, 0.0, 1.929854], [0.0, 2.762, 1.929854], [2.762, 0.0, 5.789563], [0.0, 2.762, 5.789563]]}, "structure_after_relaxing_A": {"symbols": ["O", "O", "O", "O", "O", "O", "O", "O", "O", "O", "O", "O", "Ti", "Ti", "Ti", "Ti", "Ca", "Pb", "Ca", "Pb"], "cell": [[5.524, 0.0, 0.0], [0.0, 5.524, 0.0], [0.0, 0.0, 7.717005]], "positions": [[1.298219, 1.463581, 7.555056], [3.999332, 1.23695, 0.283297], [1.524668, 4.28705, 7.433708], [4.225781, 4.060419, 0.161949], [0.344704, -0.063634, 1.929251], [2.504294, 2.915068, 1.929251], [1.298219, 1.463581, 4.020451], [3.999332, 1.23695, 3.575205], [1.524668, 4.28705, 4.141799], [4.225781, 4.060419, 3.696554], [5.179296, 0.063634, 5.787753], [3.019706, 2.608932, 5.787753], [0.0, 0.0, 0.0], [2.762, 2.762, 0.0], [0.0, 0.0, 3.858502], [2.762, 2.762, 3.858502], [2.765308, -0.120546, 1.929251], [-0.045822, 2.698813, 1.929251], [2.758692, 0.120546, 5.787753], [0.045822, 2.825187, 5.787753]]}}], "superlattice": {"thicknesses_A": {"AgTa₀.₇₅Sb₀.₂₅O₃": 21.6, "Ca₀.₅Pb₀.₅TiO₃": 25.1}, "atoms_held": [1, 3, 6, 8, 11, 14, 17, 20, 23, 26, 29, 31, 34, 36, 39, 42, 45, 48, 51, 53, 56, 59, 63, 66, 70, 73, 76, 79, 82, 85, 89, 92, 95, 98, 102, 105, 108, 111, 115, 118], "structure_before_relaxing_A": {"symbols": ["O", "O", "O", "O", "O", "O", "O", "O", "O", "O", "O", "O", "O", "O", "O", "O", "O", "O", "O", "O", "O", "O", "O", "O", "O", "O", "O", "O", "O", "O", "O", "O", "O", "Ta", "Ta", "Ta", "Ta", "Ta", "Ta", "Ta", "Ta", "Sb", "Sb", "Sb", "Ag", "Ag", "Ag", "Ag", "Ag", "Ag", "Ag", "Ag", "Ag", "Ag", "Ag", "O", "O", "O", "O", "O", "O", "O", "O", "O", "O", "O", "O", "O", "O", "O", "O", "O", "O", "O", "O", "O", "O", "O", "O", "O", "O", "O", "O", "O", "O", "O", "O", "O", "O", "O", "O", "O", "O", "O", "Ti", "Ti", "Ti", "Ti", "Ti", "Ti", "Ti", "Ti", "Ti", "Ti", "Ti", "Ti", "Ti", "Ca", "Ca", "Ca", "Pb", "Pb", "Pb", "Ca", "Ca", "Ca", "Ca", "Pb", "Pb", "Pb"], "cell": [[5.524, 0.0, 0.0], [0.0, 5.524, 0.0], [-0.00523, 0.317999, 46.684921]], "positions": [[1.191786, 1.883329, 46.472354], [1.195114, 1.680966, 7.643671], [1.193212, 1.796602, 15.499909], [3.955673, 1.313105, 8.068539], [3.953771, 1.428741, 15.924777], [1.561194, 4.64453, 46.47262], [1.564522, 4.442167, 7.643937], [1.56262, 4.557803, 15.500175], [4.325082, 4.074306, 8.068805], [4.32318, 4.189942, 15.925043], [0.298482, 0.031867, 1.965811], [0.29658, 0.147503, 9.822049], [0.294678, 0.263139, 17.678287], [2.433957, 2.792411, 1.96902], [2.432055, 2.908047, 9.825258], [2.430153, 3.023683, 17.681496], [1.576774, 1.249742, 4.162183], [1.574872, 1.365378, 12.018421], [1.57297, 1.481014, 19.874659], [4.331164, 1.632504, 3.695334], [4.329262, 1.74814, 11.551572], [4.32736, 1.863776, 19.40781], [1.190934, 4.007132, 4.160904], [1.189032, 4.122768, 12.017142], [1.18713, 4.238404, 19.87338], [3.945324, 4.389893, 3.694055], [3.943422, 4.505529, 11.550293], [3.94152, 4.621165, 19.406531], [5.223616, 0.083768, 5.890427], [5.221714, 0.199404, 13.746665], [3.088141, 2.847225, 5.887218], [3.086239, 2.962861, 13.743456], [3.084337, 3.078497, 21.599694], [0.0, 0.0, -0.0], [5.522098, 0.115636, 7.856238], [5.520196, 0.231272, 15.712476], [2.760098, 2.877636, 7.856238], [2.758196, 2.993272, 15.712476], [5.523049, 0.057818, 3.928119], [5.521147, 0.173454, 11.784357], [5.519245, 0.28909, 19.640595], [2.761049, 2.819818, 3.928119], [2.759147, 2.935454, 11.784357], [2.757245, 3.05109, 19.640595], [2.745723, 0.030562, 1.953763], [2.743821, 0.146198, 9.810001], [2.741919, 0.261834, 17.666239], [0.001284, 2.800006, 1.960664], [-0.000618, 2.915642, 9.816902], [5.52148, 3.031278, 17.67314], [2.776375, 0.085074, 5.902475], [2.774473, 0.20071, 13.758713], [5.520814, 2.83963, 5.895574], [5.518912, 2.955266, 13.751812], [5.51701, 3.070902, 21.60805], [1.292988, 1.78158, 23.371957], [1.292988, 1.78158, 31.088962], [1.292988, 1.78158, 38.805967], [3.994101, 1.554949, 23.817203], [3.994101, 1.554949, 31.534208], [3.994101, 1.554949, 39.251213], [3.999332, 1.23695, 0.283297], [1.519438, 4.605049, 23.250609], [1.519438, 4.605049, 30.967614], [1.519438, 4.605049, 38.684619], [4.22055, 4.378418, 23.695855], [4.22055, 4.378418, 31.41286], [4.22055, 4.378418, 39.129865], [4.225781, 4.060419, 0.161949], [0.339474, 0.254365, 25.463157], [0.339474, 0.254365, 33.180162], [0.339474, 5.778365, 40.897167], [2.499063, 3.233067, 25.463157], [2.499063, 3.233067, 33.180162], [2.499063, 3.233067, 40.897167], [1.292988, 1.78158, 27.554357], [1.292988, 1.78158, 35.271362], [1.292988, 1.78158, 42.988367], [3.994101, 1.554949, 27.109111], [3.994101, 1.554949, 34.826116], [3.994101, 1.554949, 42.543121], [1.519438, 4.605049, 27.675705], [1.519438, 4.605049, 35.39271], [1.519438, 4.605049, 43.109715], [4.22055, 4.378418, 27.23046], [4.22055, 4.378418, 34.947465], [4.22055, 4.378418, 42.66447], [5.174066, 0.381633, 21.604654], [5.174066, 0.381633, 29.321659], [5.174065, 0.381633, 37.038664], [5.174066, 0.381633, 44.755669], [3.014475, 2.926931, 29.321659], [3.014475, 2.926931, 37.038664], [3.014475, 2.926931, 44.755669], [5.51877, 0.317999, 23.533906], [5.51877, 0.317999, 31.250911], [5.51877, 0.317999, 38.967916], [2.756769, 3.079999, 23.533906], [2.75677, 3.079999, 31.250911], [2.75677, 3.079999, 38.967916], [2.762, 2.762, 0.0], [5.51877, 0.317999, 27.392408], [5.51877, 0.317999, 35.109413], [5.51877, 0.317999, 42.826418], [2.75677, 3.079999, 27.392408], [2.75677, 3.079999, 35.109413], [2.75677, 3.079999, 42.826418], [2.760077, 0.197453, 25.463157], [2.760077, 5.721453, 33.180162], [2.760077, 5.721453, 40.897167], [5.472948, 3.016812, 25.463157], [5.472948, 3.016812, 33.180162], [5.472948, 3.016812, 40.897167], [2.753462, 0.438545, 21.604654], [2.753462, 0.438545, 29.321659], [2.753462, 0.438545, 37.038664], [2.753462, 0.438545, 44.755669], [0.040592, 3.143186, 29.321659], [0.040592, 3.143186, 37.038664], [0.040592, 3.143186, 44.755669]]}, "structure_after_relaxing_A": {"symbols": ["O", "O", "O", "O", "O", "O", "O", "O", "O", "O", "O", "O", "O", "O", "O", "O", "O", "O", "O", "O", "O", "O", "O", "O", "O", "O", "O", "O", "O", "O", "O", "O", "O", "Ta", "Ta", "Ta", "Ta", "Ta", "Ta", "Ta", "Ta", "Sb", "Sb", "Sb", "Ag", "Ag", "Ag", "Ag", "Ag", "Ag", "Ag", "Ag", "Ag", "Ag", "Ag", "O", "O", "O", "O", "O", "O", "O", "O", "O", "O", "O", "O", "O", "O", "O", "O", "O", "O", "O", "O", "O", "O", "O", "O", "O", "O", "O", "O", "O", "O", "O", "O", "O", "O", "O", "O", "O", "O", "O", "Ti", "Ti", "Ti", "Ti", "Ti", "Ti", "Ti", "Ti", "Ti", "Ti", "Ti", "Ti", "Ti", "Ca", "Ca", "Ca", "Pb", "Pb", "Pb", "Ca", "Ca", "Ca", "Ca", "Pb", "Pb", "Pb"], "cell": [[5.524, 0.0, 0.0], [0.0, 5.524, 0.0], [-0.00523, 0.317999, 46.684921]], "positions": [[1.289445, 1.780896, 46.443017], [1.195114, 1.680966, 7.643671], [1.194524, 1.800275, 15.509369], [3.955673, 1.313105, 8.068539], [3.955382, 1.438633, 15.935217], [1.570313, 4.600512, 46.361078], [1.564522, 4.442167, 7.643937], [1.55638, 4.554475, 15.487743], [4.325082, 4.074306, 8.068805], [4.313867, 4.200053, 15.927044], [0.325643, -0.012184, 1.98846], [0.29658, 0.147503, 9.822049], [0.310908, 0.240238, 17.679987], [2.407175, 2.806892, 1.969502], [2.432055, 2.908047, 9.825258], [2.412584, 3.052336, 17.69567], [1.569468, 1.25018, 4.163696], [1.574872, 1.365378, 12.018421], [1.648987, 1.441683, 19.943458], [4.332221, 1.631406, 3.675555], [4.329262, 1.74814, 11.551572], [4.370223, 1.904928, 19.35049], [1.188053, 4.010604, 4.190107], [1.189032, 4.122768, 12.017142], [1.226227, 4.286137, 19.967135], [3.940853, 4.395106, 3.698281], [3.943422, 4.505529, 11.550293], [3.904257, 4.687687, 19.46439], [5.209715, 0.090129, 5.898167], [5.221714, 0.199404, 13.746665], [3.089853, 2.838301, 5.884795], [3.086239, 2.962861, 13.743456], [3.134263, 3.1344, 21.569865], [-0.006374, 0.074099, 0.066769], [5.522098, 0.115636, 7.856238], [5.52531, 0.239847, 15.721284], [2.760098, 2.877636, 7.856238], [2.762842, 3.002007, 15.709858], [5.518068, 0.054892, 3.953809], [5.521147, 0.173454, 11.784357], [5.521935, 0.302658, 19.664528], [2.75625, 2.821151, 3.917864], [2.759147, 2.935454, 11.784357], [2.771388, 3.045137, 19.644015], [2.763717, 0.049803, 1.920747], [2.743821, 0.146198, 9.810001], [2.743981, 0.269849, 17.663648], [0.005241, 2.796867, 1.928379], [-0.000618, 2.915642, 9.816902], [5.534447, 3.061372, 17.674196], [2.765495, 0.084303, 5.898703], [2.774473, 0.20071, 13.758713], [5.514471, 2.833741, 5.893727], [5.518912, 2.955266, 13.751812], [5.545795, 2.966015, 21.727776], [1.515932, 1.552235, 23.343795], [1.292988, 1.78158, 31.088962], [1.271291, 1.785071, 38.805012], [4.148844, 1.725805, 23.78733], [3.994101, 1.554949, 31.534208], [3.968992, 1.56109, 39.243366], [3.973849, 1.184633, 0.173912], [1.281146, 4.394287, 23.25045], [1.519438, 4.605049, 30.967614], [1.489239, 4.614468, 38.68237], [3.984692, 4.61336, 23.717591], [4.22055, 4.378418, 31.41286], [4.194435, 4.390068, 39.13062], [4.332673, 3.923753, 0.172176], [0.33337, 0.243417, 25.446174], [0.339474, 0.254365, 33.180162], [0.335503, 5.756458, 40.897619], [2.510232, 3.168754, 25.44141], [2.499063, 3.233067, 33.180162], [2.493129, 3.22397, 40.895066], [1.281329, 1.775877, 27.541225], [1.292988, 1.78158, 35.271362], [1.292633, 1.765315, 42.996237], [3.992224, 1.489489, 27.102456], [3.994101, 1.554949, 34.826116], [3.994831, 1.503092, 42.566358], [1.583907, 4.602614, 27.650583], [1.519438, 4.605049, 35.39271], [1.56472, 4.6063, 43.094583], [4.278501, 4.305451, 27.226077], [4.22055, 4.378418, 34.947465], [4.261599, 4.328042, 42.645357], [5.153332, 0.402654, 21.563125], [5.180647, 0.352795, 29.314234], [5.174065, 0.381633, 37.038664], [5.173345, 0.287472, 44.756876], [3.024356, 2.908479, 29.31408], [3.014475, 2.926931, 37.038664], [3.026487, 2.953335, 44.761427], [5.508601, 0.184927, 23.526362], [5.51877, 0.317999, 31.250911], [5.575251, 0.318541, 38.942945], [2.758584, 2.935667, 23.516479], [2.75677, 3.079999, 31.250911], [2.815158, 3.058504, 38.989818], [2.762764, 2.870085, 0.077296], [5.462002, 0.37876, 27.373754], [5.51877, 0.317999, 35.109413], [5.493145, 0.408528, 42.790734], [2.72337, 3.148692, 27.387144], [2.75677, 3.079999, 35.109413], [2.746907, 3.178455, 42.867087], [2.725342, 0.243573, 25.440705], [2.760077, 5.721453, 33.180162], [2.766164, 5.74042, 40.887072], [5.479033, 3.036514, 25.424018], [5.472948, 3.016812, 33.180162], [5.506516, 3.080228, 40.881603], [2.761454, 0.102721, 21.758939], [2.727339, 0.478949, 29.321629], [2.753462, 0.438545, 37.038664], [2.73725, 0.553345, 44.727365], [0.016299, 3.17867, 29.308785], [0.040592, 3.143186, 37.038664], [0.006541, 3.231461, 44.732177]]}}, "run_times": ["r²SCAN relaxation of a strained layer in the DFT code, 4 runs (20 atoms): 55 to 65 s each on 16 vCPUs (AMD EPYC).", "r²SCAN bands and permittivity of a strained layer in the DFT code, 2 runs (20 atoms): 127 to 131 s each on 16 vCPUs (AMD EPYC).", "r²SCAN, HSE06, dielectric-dependent hybrid and spin–orbit levels of a strained layer in the DFT code, 2 runs (20 atoms): 138 to 439 s each on 16 vCPUs (AMD EPYC, Intel Xeon).", "r²SCAN relaxation of the superlattice (120 atoms): 680 s on 16 vCPUs (Intel Xeon)."]}